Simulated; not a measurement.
{"property": "charge levels of a point defect", "host": "In₀.₅Ga₀.₅As, with In and Ga in alternate (001) planes (the real alloy is mostly random)", "formula": "InGaAs2", "space_group": "P-4m2", "defect": "a vacancy of In", "symbol": "v_In", "method": "The defects' values and the gaps are calculated by DFT, and not measured. The main ones are the hybrid HSE06's, with r²SCAN's beside them where those were obtained. The program is the DFT code (and for some runs version 0.2.0), a plane-wave PAW code, at 420 eV, with one mean-value k-point in each supercell. In every functional the cell is held at r²SCAN's lattice, and the host's sites and the distances between them are r²SCAN's. At each charge r²SCAN relaxed many starts in the small cell (sites, bonds made or broken, spins and random moves), and the best of those in the main cell. HSE06 then relaxed the best few at the charges that might be stable, with further starts where a carrier might settle on one atom. In the main cell the lowest states' energies add r²SCAN's change from that k-point to a 2×2×2 mesh. Charged cells have Kumagai and Oba's correction (Phys. Rev. B 89, 195205), by our own code, with the static permittivity. Band edges are the perfect crystal's in the same functional, a hybrid's from a coarse mesh plus r²SCAN's change to a fine one, and they aren't shifted to the measured gap. As a check of the size, r²SCAN's lowest structures were relaxed again in the large cell. There is no spin–orbit coupling, dispersion term or vibrational energy. Each run's spin is collinear and fixed. Open shells with no net spin were tried only on dangling bonds in a covalent crystal, or where some moments had turned over by themselves. Holes on separate anions were mostly tried only with parallel spins, so their net spin is undecided.", "known_error": "Against 60 measured levels of pairs, most of them in Si and none a deep one in an oxide, this method's HSE06 missed by 0.09 eV on average and by at most 0.42, so close levels or spins may be in the wrong order, and 14 of the 60 came out metastable or at or beyond a band's edge. Against 18 measured binding energies HSE06 missed by 0.21 eV on average and by at most 0.74, nearly always binding too strongly. Other functionals' values weren't checked against measurements. Levels in wide-gap oxides and nitrides are probably less sure, since they move with the share of exact exchange. The large cell moved about 95% of r²SCAN's levels and bindings by 0.09 eV or less, though it tends to move a layered host's further. Searching 61 defects again, with three times the random moves, found a lower state in HSE06 for 5 of them, by 0.2 to 0.5 eV, and at 7 of 183 stable charges.", "definitions": "Each charge has the lowest sites, shape and spin that were found for it, so a level may join states on unlike sites. Levels are thermodynamic. Stable charges, structures and unlabelled values are HSE06's. A level at or just beyond an edge is of a localised state, and may lie inside the real gap, above all where HSE06's is too narrow. Another functional's values are for the same charges, from its own valence band, and may lie outside its own gap. They're left out where no such state was obtained in it, or its lowest isn't counted. A state isn't counted if a carrier has over 30% of its weight spread on the far half of the atoms, so shallow, hydrogen-like levels are missing, and such a donor or acceptor shows as charged across the gap. Nor is one in which the host breaks down at an extreme charge, by joining its anions with more holes than the parts bring or by further atoms leaving their sites, though most that have a milder charge's shape do count, as do most pairs with v_O at +2. Such states weren't searched in full. A state's energy is its cell's less the perfect cell's, with its electrons exchanged at the valence band's top and no reservoir for its atoms. Its nearest atoms are in Å from its middle. An atom's moment is the spin in its share of the cell, which can be a neighbour's dangling bond's. A small v is a vacancy.", "notes_with_values_in_HSE06_unless_they_name_another_method": ["Some of these results are doubtful; see the notes after them."], "band_gap_eV": {"HSE06": 0.63, "r2SCAN": 0.29}, "stable_charges_in_HSE06": [0, -1, -2], "charge_transition_levels": [{"transition": "(0/-1)", "above_valence_band_eV": {"HSE06": 0.07}, "below_conduction_band_in_HSE06_eV": 0.56}, {"transition": "(-1/-2)", "above_valence_band_eV": {"HSE06": 0.46, "r2SCAN": 0.32, "r2SCAN_in_the_large_cell": 0.33}, "below_conduction_band_in_HSE06_eV": 0.17}], "levels_at_or_just_beyond_an_edge_in_HSE06": [{"transition": "(-2/-3)", "above_valence_band_eV": {"HSE06": 0.65, "r2SCAN": 0.5, "r2SCAN_in_the_large_cell": 0.5}, "below_conduction_band_in_HSE06_eV": -0.02}], "states": [{"method": "HSE06, with r²SCAN's change to the finer mesh in its energy", "charge": 1, "stable_for_fermi_levels_eV": null, "net_spin_μB": 0, "structure": "A 4-fold site of In is empty.", "energy_eV": {"HSE06": 5605.824}, "of_which_Kumagai_Oba_correction_eV": -0.02}, {"method": "HSE06, with r²SCAN's change to the finer mesh in its energy", "charge": 0, "stable_for_fermi_levels_eV": [0.0, 0.07], "net_spin_μB": 1, "structure": "A 4-fold site of In is empty. Of the host's other atoms, these have drawn together: As–As from 4.15 to 2.85 Å. Its largest moments, in μB, are 0.28 on As and 0.28 on As.", "energy_eV": {"HSE06": 5605.693}, "of_which_Kumagai_Oba_correction_eV": 0, "nearest_atoms": ["As 0.00 1.41 1.56", "As 0.00 -1.44 1.61", "As -1.77 -0.01 -1.54", "As 1.77 -0.01 -1.54"], "next_state_found": {"method": "HSE06, with r²SCAN's change to the finer mesh in its energy", "higher_by_eV": {"HSE06": 0.18}, "net_spin_μB": 1, "structure": "One As lies between the sites, with 2 As at 2.59 to 3.09 Å, 1 Ga at 2.60 Å and 1 In at 2.82 Å. A 4-fold site of In is empty, 1.45 Å from the As. A 4-fold site of As is empty, 1.39 Å from the As. The two empty sites are 2.62 Å apart. Its largest moments, in μB, are 0.35 on As and 0.16 on As."}}, {"method": "HSE06, with r²SCAN's change to the finer mesh in its energy", "charge": -1, "stable_for_fermi_levels_eV": [0.07, 0.46], "net_spin_μB": 2, "structure": "A 4-fold site of In is empty. Its largest moments, in μB, are 0.54 on As, 0.30 on As and 0.29 on As.", "energy_eV": {"HSE06": 5605.762}, "of_which_Kumagai_Oba_correction_eV": 0.158, "nearest_atoms": ["As 0.00 1.67 1.46", "As 1.74 -0.02 -1.51", "As -1.74 -0.01 -1.51", "As 0.00 -1.91 1.59"]}, {"method": "HSE06, with r²SCAN's change to the finer mesh in its energy", "charge": -2, "stable_for_fermi_levels_eV": [0.46, 0.63], "net_spin_μB": 1, "structure": "A 4-fold site of In is empty. Its largest moments, in μB, are 0.55 on As.", "energy_eV": {"HSE06": 5606.22}, "of_which_Kumagai_Oba_correction_eV": 0.467, "nearest_atoms": ["As 0.00 1.66 1.45", "As 1.75 -0.01 -1.41", "As -1.75 -0.01 -1.41", "As 0.00 -1.91 1.59"]}, {"method": "HSE06, with r²SCAN's change to the finer mesh in its energy", "charge": -3, "stable_for_fermi_levels_eV": null, "net_spin_μB": 0, "structure": "A 4-fold site of In is empty.", "energy_eV": {"HSE06": 5606.867}, "of_which_Kumagai_Oba_correction_eV": 0.929}], "search": {"charges_tried": [-5, -4, -3, -2, -1, 0, 1, 2, 3, 4, 5], "r2SCAN_relaxations_in_the_small_cell": 558, "r2SCAN_relaxations_in_the_main_cell": 97, "HSE06_relaxations": 11}, "host_crystal": {"lattice": "relaxed in r²SCAN", "primitive_cell_Å": ["4.1527 0.0000 0.0000", "0.0000 4.1527 0.0000", "0.0000 0.0000 5.9236"], "atoms_Å": ["In 0.0000 0.0000 0.0000", "Ga 2.0764 2.0764 2.9618", "As 0.0000 2.0764 1.5987", "As 2.0764 0.0000 4.3249"], "static_permittivity_in_r2SCAN_xx_yy_zz": [13.7, 13.7, 13.3], "supercells": {"small": {"atoms": 64, "nearest_image_Å": 11.7}, "main": {"atoms": 216, "nearest_image_Å": 17.6, "matrix": [[3, -3, 0], [3, 3, 0], [0, 0, 3]], "k_point": [0.23, -0.23, -0.25]}, "large": {"atoms": 408, "nearest_image_Å": 24.2}}}, "notes_on_the_results": {"notes_with_values_in_HSE06_unless_they_name_another_method": ["In r²SCAN, at some Fermi levels, the atoms of v_In are lower as another defect of charge +1, which isn't counted. There: One As lies on a 4-fold site of In, with 3 As at 2.48 to 2.54 Å. A 4-fold site of As is empty, 2.52 Å from the As. Of the host's other atoms, these have drawn together: In–Ga from 4.17 to 3.00 Å."]}, "run_times": ["search of many r²SCAN relaxations, four at a time, in the small cell, 11 runs (63 atoms): 1,154 to 3,344 s each on 16 vCPUs (AMD EPYC).", "r²SCAN relaxation, in the main cell, 98 runs: 7 to 24 s each on one H100.", "HSE06 band edges, in the primitive cell (4 atoms): 13 s on 32 vCPUs (AMD EPYC).", "r²SCAN band edges, in the primitive cell, 2 runs (4 atoms): 5 to 14 s each on 32 vCPUs (AMD EPYC).", "HSE06 relaxation, in the main cell, 12 runs: 20 to 2,459 s each on one H100.", "r²SCAN single point, in the main cell on 2×2×2 k-points, 19 runs: 12 to 23 s each on one H100.", "r²SCAN single point, in the main cell, 8 runs: 5 to 9 s each on one H100.", "r²SCAN relaxation, in the large cell, 6 runs: 15 to 44 s each on one H100."]}